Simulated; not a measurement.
{"formula": "SnO2", "space_group": "Pa-3", "property": "point defect", "of": {"defect": "C on O's site"}, "method": {"name": "HSE06 supercell at one k-point, with the atoms held where r²SCAN left them after a search in PBEsol, and corrected for its size", "program": "VASP 6.6.1, with our DFT code for the band gap and the permittivities, and pydefect 0.10.1 for the correction"}, "notes": ["VASP then ran HSE06 on three of the defect's structures and on the perfect cell, with the atoms held. Those are the states that were stable in r²SCAN or might become so, and the hybrid hasn't tested any other charge. The valence-band top is the perfect cell's highest level, moved by r²SCAN's step from its k-point to the true top, and the gap of 2.6 eV is HSE06's by our DFT code. These values leave out spin–orbit coupling, which hardly changes the ground state's gap.", "The remaining notes are on the crystal's structure and ground state.", "The gap of an oxide of Zn, Cd, In or tetravalent Sn in r²SCAN is often half the real one."], "caution": "Some of these results are doubtful; see the notes after them.", "values": {"host_band_gap_eV": 2.57, "stable_charges": [4, 3, 2, 1, 0], "further_charges_may_be_stable": true, "transition_levels": [{"charges": "+4/+3", "above_valence_band_eV": 2.48, "below_conduction_band_eV": 0.09, "kind": "shallow donor"}, {"charges": "+3/+2", "above_valence_band_eV": 2.52, "below_conduction_band_eV": 0.05, "kind": "shallow donor"}, {"charges": "+2/+1", "above_valence_band_eV": 2.54, "below_conduction_band_eV": 0.02, "kind": "shallow donor"}, {"charges": "+1/0", "above_valence_band_eV": 2.57, "below_conduction_band_eV": 0.0, "kind": "shallow donor"}]}, "structure": {"cell": {"a": 5.101}, "sites": [["Sn", "4a", 0, 0, 0], ["O", "8c", 0.3397, 0.3397, 0.3397]], "relaxed_in": "r²SCAN", "starting_structure": "a calculated one from the Materials Project"}, "ground_state": {"method": "r²SCAN", "program": "our DFT code", "energy_above_hull_meV_per_atom": 99, "magnetic_order": "none"}, "notes_on_the_results": {"notes": ["Charges from +4 to −2 were calculated, in a supercell of 96 atoms whose images lie 10.2 Å apart. There, at one mean-value k-point, away from Γ, VASP relaxed 22 defect structures with PBEsol, and then, with r²SCAN, the best at each charge that the defect held. A relaxation stops, often at its first step in the second functional, once it is predicted to gain under 4 meV more in the first or 8 meV in the second, and that gain is counted. One that runs out of steps may have up to 50 meV left. The size correction (after Kumagai and Oba) uses a static permittivity of 21.", "As the Fermi level rises through the gap, the defect's charge goes from +4 to +3, then +2, then +1, then 0. (+4/+3) is shallow: no deeper state of its electron was found, and a hydrogen-like model with a calculated band mass of 0.18 free-electron masses binds it by roughly 0.093 eV. (+3/+2) is shallow: no deeper state of its electron was found, and a hydrogen-like model with a calculated band mass of 0.18 free-electron masses binds it by roughly 0.052 eV. (+2/+1) is shallow: no deeper state of its electron was found, and a hydrogen-like model with a calculated band mass of 0.18 free-electron masses binds it by roughly 0.023 eV. (+1/0) is shallow: no deeper state of its electron was found, and a hydrogen-like model with a calculated band mass of 0.18 free-electron masses binds it by under 0.01 eV. No negative state was found to be stable in the gap.", "Counting from the valence-band top, the study from r²SCAN's energies, in the same gap, has (+4/+3) shallow, about 0.093 eV from the conduction-band bottom by a hydrogen-like model; (+3/+2) shallow, about 0.052 eV from the conduction-band bottom by a hydrogen-like model; (+2/+1) shallow, about 0.023 eV from the conduction-band bottom by a hydrogen-like model; (+1/0) shallow, under 0.01 eV from the conduction-band bottom by a hydrogen-like model.", "At a charge of +4, it has 3 O at 1.40 Å and 1 Sn at 2.12 Å, where O had 3 Sn at 2.08 Å (of which 2 Sn are now 3.15 to 3.81 Å away), and lies 1.9 Å off the site, and one O atom has moved 1.2 Å towards the defect's site.", "In HSE06 some of the charge is in a band at a charge of +3, so that state is left out.", "These further numbers aren't settled. A state at a charge of +3 isn't counted, since some of the charge is in a band. If it is counted, then by HSE06's own states, at +4, +3 and 0, (+4/+3) lies 0.51 eV inside the conduction band. The energy of so spread an electron depends on the cell. At its one k-point, the perfect crystal's lowest empty level lies 1.03 eV above the conduction-band bottom, and the electron gains up to 0.12 eV by exchange with itself.", "No charge more positive than +4 was calculated, though it may reach one, so a level may be missing. Only the nearest neighbours are listed, so longer bonds may be left out.", "A shallow level's depth isn't the hybrid's own, since the model takes its mass and permittivity from the study in r²SCAN. HSE06 often makes so wide a gap too narrow, by a few tenths of an eV or, in the widest, by over 2 eV, so levels may lie further from one edge or both than is given, and one just inside the true gap may be missed.", "The remaining notes are on the crystal's structure and ground state.", "The crystal lies 99 meV per atom above another structure of this formula, one from the Materials Project in space group P4_2/mnm."], "on_the_method": {"known_error": "Only two deep acceptors' levels were checked, which were 0.06 and 0.13 eV deeper than measured."}}, "run_times": {"this_property": ["Our DFT code, r²SCAN single point (12 atoms, 5×5×5 k-mesh): 7 s on 4 vCPUs (Intel Xeon).", "Our DFT code, HSE06 single point with band energies (12 atoms, 5×5×5 k-mesh, bands at 1 k-point): 22 s on 16 vCPUs (Intel Xeon).", "Our DFT code, r²SCAN single point with band energies (12 atoms, 128 k-points, bands at 4 k-points): 6 s on 4 vCPUs (Intel Xeon).", "Our DFT code, r²SCAN DFPT Γ-point phonons, permittivity and Born charges with their ground state (12 atoms, 108 k-points, further k-points of its own for the field's response): 27 s on 16 vCPUs (AMD EPYC).", "pydefect, finite-size charge corrections, 28 runs: 2 to 4 s each on 4 vCPUs, summing to 70 s.", "Its runs, timed or not, include those on the perfect crystal, and the semilocal search for the defect's structures."]}}